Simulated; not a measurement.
{"formula": "Ac2SF4", "space_group": "R-3m", "property": "effective masses", "method": {"name": "r²SCAN without spin–orbit coupling or phonons, as the bare bands' conductivity masses, averaged over each edge's carriers at 300 K", "program": "The DFT code and BoltzTraP2 26.3.1", "known_error": "In our tests against HSE06 with spin–orbit coupling, r²SCAN's mean masses were 8% off for the electrons of 12 semiconductors and 13% off for the holes of nine, which were mostly too light."}, "notes": ["A carrier's mass is the harmonic mean over directions.", "The distance to the next band is the least at one k-point, among the states within 0.1 eV of the edge.", "Spin–orbit coupling on its heavy atoms can change the masses markedly.", "Spin–orbit coupling splits a degenerate valence top, and can make the holes' density-of-states mass lighter.", "Values are capped at 50 mₑ. A heavier mass is only rough, and the interpolation's noise can make it far too light.", "Coordinates of k are in the reciprocal axes of the conventional cell.", "The remaining notes are on the crystal's structure and ground state.", "The gap of a halide in r²SCAN is typically 25 to 35% too narrow, by our tests."], "values": {"electron_mass_mₑ": 0.73, "electron_masses_by_direction_mₑ": {"in the ab plane": 0.7, "along c": 0.8}, "electron_density_of_states_mass_mₑ": 0.7, "effective_density_of_conduction_states_at_300_K_per_cm3": 1.5e+19, "conduction_bottom_at": "zone-boundary point k = (0, 0, 1.5)", "distance_to_the_next_conduction_band_eV": 0.95, "hole_mass_mₑ": 2.3, "hole_masses_by_direction_mₑ": {"in the ab plane": 1.5, "along c": "over 50"}, "hole_density_of_states_mass_mₑ": 5.4, "effective_density_of_valence_states_at_300_K_per_cm3": 3.2e+20, "valence_top_at": "zone-boundary point k = (0, 0, 1.5)", "distance_to_the_next_valence_band_eV": 0.0}, "structure": {"cell": {"a": 4.302, "c": 23.337}, "sites": [["Ac", "6c", 0, 0, 0.2457], ["S", "3a", 0, 0, 0], ["F", "6c", 0, 0, 0.138], ["F", "6c", 0, 0, 0.4295]], "relaxed_in": "r²SCAN", "starting_structure": "a calculated one from the Alexandria database"}, "ground_state": {"method": "r²SCAN", "program": "dft", "energy_above_hull_meV_per_atom": 0, "magnetic_order": "none"}, "notes_on_the_results": {"notes": ["Holes, whose edge lies at the zone-boundary point k = (0, 0, 1.5): 1.51 mₑ in the ab plane and 130 along c, with a harmonic mean of 2.25. Their density-of-states mass, with all bands and valleys, is 5.45 mₑ. Two bands meet at the edge, to within 5 meV."]}, "run_times": {"this_property": ["r²SCAN single point with band energies, 3 runs (7 atoms, 81 k-points): from 17 s (bands at 128 k-points) to 38 s (bands at 206 k-points) on 4 vCPUs (Intel Xeon), summing to 73 s.", "r²SCAN single point with band energies, 2 runs (7 atoms, 81 k-points, bands at 320 k-points): 6 to 7 s each on 16 vCPUs (AMD EPYC).", "BoltzTraP2, band interpolation and Boltzmann transport (7 atoms, 4 bands, 368 irreducible k-points): 8 s on 4 vCPUs (AMD EPYC).", "Together these used 8.9 vCPU-minutes."]}}